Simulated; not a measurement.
{"series": "Crystals of In with 3 ligands bound by 2 N", "what_changes": "the ligands, or the crystal's form", "about": "These values are gathered from the members' own records, and the series may have further members that aren't given here. A pair of members is compared in the methods that have both. The methods disagree on it if two put it in opposite orders, each by more than any stated margin, and it's otherwise too close to tell if one is within that margin. Signs are counted likewise. A percentage is null where the mean size is within the margin. Agreement between methods doesn't show that they're right.", "quantities": [{"quantity": "the static energy of sublimation, in kJ/mol", "methods_and_checks": ["Plane-wave PAW DFT in VASP 6.6.1, at 520 eV, without spin–orbit coupling. rev-vdW-DF2 relaxed the crystal, with its cell and in its starting symmetry unless a mode at Γ proved clearly unstable, and the free molecule. r²SCAN-D4, r²SCAN+rVV10 and, in all but the dearest crystals, PBE0-D4 are single points on those structures. The compound is taken to stay this crystal and to evaporate whole: melting, other crystal forms, the loss of a ligand and decomposition weren't calculated, so a value doesn't show that it can be sublimed. In a check against measurements, rev-vdW-DF2 met our marks for enthalpies and temperatures, but missed our mark for changes between like compounds. They're mostly halides, carbonyls, cyclopentadienyls and β-diketonates, with no amide or alkoxide. Some vibrations, single points and gases' shapes were redone after its first scores. On 69 measured crystals the enthalpy's mean error was 13% in rev-vdW-DF2, 13% in r²SCAN-D4, 19% in r²SCAN+rVV10 and 11% in PBE0-D4, with biases of +8%, +3%, +17% and +3%. Part of that is the measurements', as two of one compound differ by 13% on average, in the 39 that have several. In rev-vdW-DF2 the change between 92 like pairs was off by 14 kJ/mol (81% of its mean size), with the right sign in 40 of the 53 changes of 10 kJ/mol or more. On 29, the kelvins at which a measured pressure is reached were off by 8%, 12%, 8% and 12%, in that order of methods, and the pressures by a mean 1.0, 1.6, 1.0 and 1.7 powers of ten. For the 16 metal-organics, hypothetical packings included, log10 of the calculated pressure over the measured one averaged +1.2, +1.9, +0.1 and +2.4, and 9 M(acac)3's entropies of sublimation were 12 to 20% too high, which r²SCAN+rVV10's high enthalpies offset. Hypothetical packings were off by 24% in 25 enthalpies and 15% in 6 temperatures, in rev-vdW-DF2. The worst temperature, ZrBr4's, was off by -44%."], "members": [{"member": "In(iPr-amd)3 (iPr-amd is CC(C)N=C(C)[N-]C(C)C) in R3, COD 7043169", "rev-vdW-DF2": 140.2, "r²SCAN-D4": 119.5, "r²SCAN+rVV10": 143.3, "PBE0-D4": 112.1}, {"member": "In(iPr-guan)3 (iPr-guan is CC(C)N=C(N(C)C)[N-]C(C)C) in P-1, COD 7016836", "rev-vdW-DF2": 151.6, "r²SCAN-D4": 133.3, "r²SCAN+rVV10": 160.5, "PBE0-D4": 120.0}, {"member": "In(C11H24N3)3 (C11H24N3 is CCN(CC)C(=NC(C)C)[N-]C(C)C) in C2/c, COD 7028602", "rev-vdW-DF2": 163.3, "r²SCAN-D4": 142.4, "r²SCAN+rVV10": 171.8, "PBE0-D4": 131.3}], "agreement": {"margin": 2.0, "all methods": {"on_each_member's_sign": {"agree": 3, "disagree": 0}, "on_each_pair's_order": {"agree": 3, "disagree": 0}}, "r²SCAN-D4 against rev-vdW-DF2": {"on_each_member's_sign": {"agree": 3, "disagree": 0}, "on_each_pair's_order": {"agree": 3, "disagree": 0}, "mean_difference": -20.0, "mean_absolute_difference_as_percent_of_the_mean_size": 13.2, "mean_absolute_difference_in_changes_between_members_as_percent_of_their_mean_size": 11.3}, "r²SCAN+rVV10 against rev-vdW-DF2": {"on_each_member's_sign": {"agree": 3, "disagree": 0}, "on_each_pair's_order": {"agree": 3, "disagree": 0}, "mean_difference": 6.83, "mean_absolute_difference_as_percent_of_the_mean_size": 4.5, "mean_absolute_difference_in_changes_between_members_as_percent_of_their_mean_size": 25.1}, "PBE0-D4 against rev-vdW-DF2": {"on_each_member's_sign": {"agree": 3, "disagree": 0}, "on_each_pair's_order": {"agree": 3, "disagree": 0}, "mean_difference": -30.6, "mean_absolute_difference_as_percent_of_the_mean_size": 20.1, "mean_absolute_difference_in_changes_between_members_as_percent_of_their_mean_size": 16.9}}}, {"quantity": "the temperature at which the crystal's vapour pressure is 133 Pa, in K", "methods_and_checks": ["Plane-wave PAW DFT in VASP 6.6.1, at 520 eV, without spin–orbit coupling. rev-vdW-DF2 relaxed the crystal, with its cell and in its starting symmetry unless a mode at Γ proved clearly unstable, and the free molecule. r²SCAN-D4, r²SCAN+rVV10 and, in all but the dearest crystals, PBE0-D4 are single points on those structures. The compound is taken to stay this crystal and to evaporate whole: melting, other crystal forms, the loss of a ligand and decomposition weren't calculated, so a value doesn't show that it can be sublimed. Every method shares rev-vdW-DF2's harmonic vibrations. The crystal has no thermal expansion or disorder, which overstates the entropy of sublimation and the pressure. The gas is ideal, with one conformer and any mirror image. Above its melting point the real pressure is the liquid's, which is lower. In a check against measurements, rev-vdW-DF2 met our marks for enthalpies and temperatures, but missed our mark for changes between like compounds. They're mostly halides, carbonyls, cyclopentadienyls and β-diketonates, with no amide or alkoxide. Some vibrations, single points and gases' shapes were redone after its first scores. On 69 measured crystals the enthalpy's mean error was 13% in rev-vdW-DF2, 13% in r²SCAN-D4, 19% in r²SCAN+rVV10 and 11% in PBE0-D4, with biases of +8%, +3%, +17% and +3%. Part of that is the measurements', as two of one compound differ by 13% on average, in the 39 that have several. In rev-vdW-DF2 the change between 92 like pairs was off by 14 kJ/mol (81% of its mean size), with the right sign in 40 of the 53 changes of 10 kJ/mol or more. On 29, the kelvins at which a measured pressure is reached were off by 8%, 12%, 8% and 12%, in that order of methods, and the pressures by a mean 1.0, 1.6, 1.0 and 1.7 powers of ten. For the 16 metal-organics, hypothetical packings included, log10 of the calculated pressure over the measured one averaged +1.2, +1.9, +0.1 and +2.4, and 9 M(acac)3's entropies of sublimation were 12 to 20% too high, which r²SCAN+rVV10's high enthalpies offset. Hypothetical packings were off by 24% in 25 enthalpies and 15% in 6 temperatures, in rev-vdW-DF2. The worst temperature, ZrBr4's, was off by -44%."], "members": [{"member": "In(iPr-amd)3 (iPr-amd is CC(C)N=C(C)[N-]C(C)C) in R3, COD 7043169", "rev-vdW-DF2": 440.0, "r²SCAN-D4": 373.0, "r²SCAN+rVV10": 450.0, "PBE0-D4": 349.0}, {"member": "In(iPr-guan)3 (iPr-guan is CC(C)N=C(N(C)C)[N-]C(C)C) in P-1, COD 7016836", "rev-vdW-DF2": 480.0, "r²SCAN-D4": 419.0, "r²SCAN+rVV10": 509.0, "PBE0-D4": 376.0}], "agreement": {"margin": 5.0, "all methods": {"on_each_member's_sign": {"agree": 2, "disagree": 0}, "on_each_pair's_order": {"agree": 1, "disagree": 0}}, "r²SCAN-D4 against rev-vdW-DF2": {"on_each_member's_sign": {"agree": 2, "disagree": 0}, "on_each_pair's_order": {"agree": 1, "disagree": 0}, "mean_difference": -64.0, "mean_absolute_difference_as_percent_of_the_mean_size": 13.9, "mean_absolute_difference_in_changes_between_members_as_percent_of_their_mean_size": 15.0}, "r²SCAN+rVV10 against rev-vdW-DF2": {"on_each_member's_sign": {"agree": 2, "disagree": 0}, "on_each_pair's_order": {"agree": 1, "disagree": 0}, "mean_difference": 19.5, "mean_absolute_difference_as_percent_of_the_mean_size": 4.2, "mean_absolute_difference_in_changes_between_members_as_percent_of_their_mean_size": 47.5}, "PBE0-D4 against rev-vdW-DF2": {"on_each_member's_sign": {"agree": 2, "disagree": 0}, "on_each_pair's_order": {"agree": 1, "disagree": 0}, "mean_difference": -97.5, "mean_absolute_difference_as_percent_of_the_mean_size": 21.2, "mean_absolute_difference_in_changes_between_members_as_percent_of_their_mean_size": 32.5}}}]}